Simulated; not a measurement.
{"formula": "Sr4Ti3O10", "space_group": "I4/mmm", "property": "Raman spectrum", "method": {"name": "harmonic modes at Γ, from force constants, Born charges and Raman tensors by perturbation theory in r²SCAN, with Placzek's formula for a powder's areas at 532 nm and 300 K, off resonance", "program": "The DFT code, with our own scripts for the modes, their symmetries and their areas", "known_error": "In our tests on 40 insulators, half of 110 measured Raman lines were met within 1.4%, and nine in ten within 7%; the line of largest area was the one that is measured strongest in 8 of 10 crystals (whose spectra we took from memory), and no efficiency was set against a measured one."}, "notes": ["Strongest means of largest area. Widths aren't calculated, and a narrow line may stand taller.", "The remaining notes are on the crystal's structure and ground state.", "The gap in r²SCAN is typically 20 to 30% too narrow, by our tests."], "caution": "Some of these results are doubtful; see the notes after them.", "values": {"lines_allowed_by_symmetry": 14, "strongest_line_cm-1": 625, "strongest_line_percent_of_area": 34, "strongest_line_efficiency_1e-9_per_cm_per_sr": 150, "total_efficiency_1e-9_per_cm_per_sr": 450, "lines": [{"frequency_cm-1": 68, "symmetry": "Eg", "area_percent_of_strongest": 13, "kinetic_energy_and_motion": "Sr 64%, Ti 34%"}, {"frequency_cm-1": 109, "symmetry": "Eg", "area_percent_of_strongest": "<1", "kinetic_energy_and_motion": "Sr 97%"}, {"frequency_cm-1": 141, "symmetry": "Eg", "area_percent_of_strongest": 47, "kinetic_energy_and_motion": "O 90%; stretches Ti–O"}, {"frequency_cm-1": 143, "symmetry": "A1g", "area_percent_of_strongest": 29, "kinetic_energy_and_motion": "Sr 84%"}, {"frequency_cm-1": 170, "symmetry": "Eg", "area_percent_of_strongest": "<1", "kinetic_energy_and_motion": "Ti 57%, Sr 35%"}, {"frequency_cm-1": 189, "symmetry": "A1g", "area_percent_of_strongest": 15, "kinetic_energy_and_motion": "Sr 91%"}, {"frequency_cm-1": 215, "symmetry": "A1g", "area_percent_of_strongest": 15, "kinetic_energy_and_motion": "Ti 50%, O 28%, Sr 23%"}, {"frequency_cm-1": 259, "symmetry": "Eg", "area_percent_of_strongest": 4, "kinetic_energy_and_motion": "O 97%"}, {"frequency_cm-1": 297, "symmetry": "B1g", "area_percent_of_strongest": 2, "kinetic_energy_and_motion": "O 100%"}, {"frequency_cm-1": 313, "symmetry": "Eg", "area_percent_of_strongest": 2, "kinetic_energy_and_motion": "O 100%"}, {"frequency_cm-1": 482, "symmetry": "A1g", "area_percent_of_strongest": 56, "kinetic_energy_and_motion": "O 85%, Ti 15%"}, {"frequency_cm-1": 530, "symmetry": "Eg", "area_percent_of_strongest": "<1", "kinetic_energy_and_motion": "O 100%; stretches Ti–O"}, {"frequency_cm-1": 625, "symmetry": "A1g", "area_percent_of_strongest": 100, "kinetic_energy_and_motion": "O 80%, Ti 19%; stretches Ti–O"}, {"frequency_cm-1": 737, "symmetry": "A1g", "area_percent_of_strongest": 10, "kinetic_energy_and_motion": "O 92%; stretches Ti–O"}], "optical_modes_by_where_symmetry_allows_them": {"Raman": "6A1g + B1g + 7Eg", "infrared": "7A2u + 9Eu", "neither Raman nor infrared": "2B2u"}, "mean_electronic_permittivity": 5.09}, "measured": ["Measured: electronic permittivity 4.7 (powder, infrared reflectivity fit)."], "structure": {"cell": {"a": 3.905, "c": 28.145}, "sites": [["Sr", "4e", 0, 0, 0.2976], ["Sr", "4e", 0, 0, 0.4315], ["Ti", "2a", 0, 0, 0], ["Ti", "4e", 0, 0, 0.1401], ["O", "4c", 0, 0.5, 0], ["O", "4e", 0, 0, 0.0694], ["O", "4e", 0, 0, 0.2093], ["O", "8g", 0, 0.5, 0.1389]], "relaxed_in": "r²SCAN", "starting_structure": "a calculated one from the Materials Project"}, "ground_state": {"method": "r²SCAN", "program": "dft", "energy_above_hull_meV_per_atom": 0, "magnetic_order": "none"}, "notes_on_the_results": {"notes": ["With a least direct gap of only 2.61 eV in r²SCAN, the Raman strengths are rough, and in our test a gap of 1.2 eV gave ZnO the wrong strongest line. They grow fast as a gap narrows, so any error in the gap shows in them, and a laser of 2.33 eV that is near the real gap, or above it, gives other strengths, by resonance.", "The polar mode at 51 cm⁻¹ is so soft that a small error in the forces would move it far.", "In its harmonic spectrum, by frozen waves, a mode at Γ or on the zone's boundary is too soft, beside the calculation's noise, to be sure of its frequency or that it's real."]}, "run_times": {"this_property": ["r²SCAN DFPT Γ-point phonons, permittivity and Born charges with their ground state (17 atoms, 81 k-points, 81-point k-mesh for the density and further k-points of its own for the field's response): 47 s on 16 vCPUs (AMD EPYC).", "r²SCAN DFPT Raman tensors and χ⁽²⁾ with their ground state (17 atoms, 49 k-points, 81-point k-mesh for the density and further k-points of its own for the field's response): 1.7 min on 16 vCPUs (AMD EPYC).", "Together these used 39 vCPU-minutes."]}}